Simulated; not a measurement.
{"property": "capture of carriers at a defect's level", "host": "β-Si₃N₄", "formula": "Si3N4", "space_group": "P6_3/m", "defect": "Se on a site of N", "symbol": "Se_N", "level": "(+1/0)", "lies_on": "site 2 of N's 2 kinds (3 Si at a mean 1.74 Å in the crystal)", "method": "Every value is calculated by DFT, and not measured, in our plane-wave PAW DFT code. Each is under its method's name: the screened hybrid HSE06; DD-r²SCAN, which is r²SCAN with a share of 1/ε∞ = 0.248 of unscreened exact exchange; the middle-range hybrid HISS; or plain r²SCAN, whose gap is too narrow. The cell has 168 sites, on r²SCAN's lattice, with one mean-value k-point and smooth cutoffs centred on 480 eV (HSE06 and HISS) and 510 eV (DD-r²SCAN and r²SCAN). Each charge's start came from a search of many sites, shapes and spins in r²SCAN and HSE06. HSE06 relaxed those starts. To find two states that a downhill path joins, one charge's structure is then given the other charge and relaxed. Each method relaxed both states at those spins, and followed each along the line through the minima, with closed shells kept unpolarised. Lower electronic states were searched for at both minima's structures, and not at the other points. The points take a looser SCF tolerance than the default, which moved a test's energy by under 0.2 meV. Where the carrier leaves its orbital on the defect, the difference of the two curves is extended as a straight line. Levels have Kumagai and Oba's correction (Phys. Rev. B 89, 195205), and count from that method's own band edges. The ions beyond the cell are added, as a second vibration that a point charge displaces, to the relaxation energies, Huang–Rhys factors, light, barriers and cross-sections. Cross-sections follow Alkauskas, Yan and Van de Walle (Phys. Rev. B 90, 075202), on each method's anharmonic curves. All take HSE06's electron–phonon coupling with the bands within 26 meV of the edge, uncorrected for the cell's charge, and a point charge's Sommerfeld factor at HSE06's harmonic mean mass. That analysis is by our own code. There is no spin–orbit coupling, dispersion term, vibrational entropy or narrowing of the gap by vibrations.", "lab_check": {"result": "This kind missed most of the marks that were set before it was compared with measurements. Only its levels passed. The figures are HSE06's, mostly for Si, Ge and GaN, and no gate oxide or silicon nitride was checked.", "levels": "Passed in HSE06 and DD-r²SCAN, and missed in the other two. 55 of 57 were found, and missed by 0.13 eV on average (10% of the gap), and by up to 0.67. DD-r²SCAN's missed by 0.13, HISS's by 0.18 and r²SCAN's by 0.28. Differences within a host missed by 0.14 eV, which is 90% of their mean size, though those over 0.2 eV had the right sign in 93% of pairs. The only three in oxides (Ga₂O₃ and ZnO) were all about 0.4 eV too shallow (34 to 71% of their depth). HSE06's gaps of GaN and AlN are 8% too narrow, and the other hybrids' 5 to 16% too wide. Oxides' gaps may be further off.", "relaxation_energies": "Missed. 20 were too large by 0.17 eV on average (53% of the measured mean), as an offset and not a factor, and the other hybrids' were larger still. In GaN about 0.07 eV of that comes from how the measured ones are defined. Changes within a host were good to 28%, and those over 0.1 eV had the right sign in 96% of pairs. Ten phonon energies were 37% too low, largely as they leave out the ions beyond the cell.", "light": "Missed. All 16 energies were too low, by 0.45 eV on average (17%; DD-r²SCAN's missed by 12% and HISS's by 11%) and by up to 1.3 in ZnO, though changes over 0.2 eV within a host all had the right sign. Ten widths in GaN were within 11% on average, but their order was unreliable.", "cross_sections": "Missed badly. 30 of 44 got a value. The 16 that release under three times their relaxation energy were off by a median factor of 10, and by up to 10⁵. The other 14 were off by a median factor of about 6,000, and by up to 10¹⁰ or more, nearly all too low, as were all 7 at attractive centres.", "barriers": "Missed. The cross-sections' own had a value for only 11, which missed by 0.02 eV on average, or as much as their size. Of the 16 classical barriers on the curves, 8 were under 0.1 eV, and the rest were 0.12 to 2.3 eV. So a high barrier or a small cross-section here doesn't show that the real capture is slow."}, "known_error": "A random sample, of 69 levels of 25 defects, was repeated in HSE06 in a cell about twice as large, at one k-point. In gaps over 2 eV the levels moved by 0.3% of the gap on average, the relaxation energies by 1.5% of their mean and the barriers by 5% of theirs. In narrower gaps those were 1.3%, 7% and 27%, the last mostly in a few cases. Cross-sections typically moved under twofold, but at worst by over 10⁵ (in Ge). By the later, fuller set of those repeats, about one in nine distances between the minima, and one in seven Huang–Rhys factors, moved by 10% or more. Searching 26 crossings in all coordinates changed their barriers by about 20% of their mean, and lowered 5 by over 0.1 eV. In a small cell, VASP's HSE06 repeated 172 sums of the two relaxation energies to 0.3% of their mean in the wider gaps, and to 0.5% in the narrower. In one more it ended in another electronic state, and was 55% higher. A barrier that rests on an extended curve is rough. Searching 47 defects again, with three times the random moves, found a state that was over 0.1 eV lower at 5 of their 154 stable charges (3%), all in oxides.", "definitions": "Q is the mass-weighted distance along the straight line from the higher charge's minimum (x = 0) to the lower's (x = 1). A charge's relaxation energy is its energy at the other's structure above its own minimum. Its phonon energy is from the cell's curvature along Q about that minimum, and its Huang–Rhys factor counts the phonons in its relaxation. A barrier on the curves is the least classical energy at which the two states meet, with the carrier at its band's edge. Tunnelling or a crossing off the line can make a real activation energy far lower, and a repulsive centre's field adds to it. Marcus's is (released − λ)²/4λ, for the mean relaxation energy λ, where the two are within twofold. A capture is inverted if it releases more than the final charge's relaxation energy. Light's energies are vertical ones, between the level and that band's edge. They're given where they lie in the gap and both charges keep the carrier on the defect, and don't show that it glows. A width is at half height, for a Gaussian. It takes one vibration along the line for all those in the cell, and so is narrower than they would give wherever soft and stiff ones both take part. A cross-section is for direct capture by many phonons alone, into one final structure, and is the coefficient over √(3kT/m), with the density-of-states mass. It leaves out capture through excited or hydrogen-like states, other vibrations, Auger capture and light, so a real one can be far larger. The carrier is taken to be in its band, though many oxides trap holes by themselves. A host's atom between the sites, with an empty site beside it, has sometimes just swung aside by about 1 Å, with its bonds whole. A small v is a vacancy.", "notes_with_values_in_HSE06_unless_they_name_another_method": ["Some of these results are doubtful; see the notes after them."], "band_gap_eV": {"HSE06": 5.77, "DD-r²SCAN": 6.95, "HISS": 6.62, "r²SCAN": 4.99}, "level_above_valence_band_eV": {"HSE06": 4.55, "DD-r²SCAN": 5.11, "HISS": 5.19, "r²SCAN": 3.86}, "distance_between_the_minima_u½Å": {"HSE06": 2.06, "DD-r²SCAN": 2.06, "HISS": 2.05, "r²SCAN": 2.07}, "longest_move_of_an_atom_Å": {"HSE06": 0.21, "DD-r²SCAN": 0.21, "HISS": 0.21, "r²SCAN": 0.21}, "part_of_each_relaxation_energy_from_ions_beyond_the_cell_eV": 0.21, "states": [{"charge": 1, "net_spin_μB": 0, "structure_in_HSE06": "One Se lies 0.64 Å from a 3-fold site of N, with 3 Si at 2.19 to 2.32 Å and 2 N at 2.71 Å. Of the host's other atoms, these have drawn together: N–Si from 3.11 to 2.10 Å.", "relaxation_energy_eV": {"HSE06": 1.72, "DD-r²SCAN": 1.85, "HISS": 1.86, "r²SCAN": 1.73}, "phonon_energy_meV": {"HSE06": 54, "DD-r²SCAN": 57, "HISS": 57, "r²SCAN": 54}, "Huang_Rhys_factor": {"HSE06": 29.0, "DD-r²SCAN": 31.0, "HISS": 31.0, "r²SCAN": 30.0}}, {"charge": 0, "net_spin_μB": 1, "structure_in_HSE06": "One Se lies 0.66 Å from a 3-fold site of N, with 3 Si at 2.19 to 2.38 Å and 2 N at 2.72 Å. Of the host's other atoms, these have drawn together: N–Si from 3.11 to 2.11 Å.", "relaxation_is_a_rough_one_from_an_extended_curve_in": "HSE06, DD-r²SCAN, HISS and r²SCAN", "relaxation_energy_eV": {"HSE06": 1.24, "DD-r²SCAN": 1.48, "HISS": 1.45, "r²SCAN": 1.22}, "phonon_energy_meV": {"HSE06": 53, "DD-r²SCAN": 57, "HISS": 57, "r²SCAN": 53}, "Huang_Rhys_factor": {"HSE06": 21.0, "DD-r²SCAN": 24.0, "HISS": 23.0, "r²SCAN": 21.0}}], "electron_capture": {"reaction": "Se_N(+1) + e⁻ → Se_N(0)", "centre": "attractive", "energy_released_eV": {"HSE06": 1.22, "DD-r²SCAN": 1.84, "HISS": 1.44, "r²SCAN": 1.13}, "barrier_rests_on_an_extended_curve_in": "HSE06, DD-r²SCAN, HISS and r²SCAN", "barrier_on_the_curves_eV": {"HSE06": 0.0, "DD-r²SCAN": 0.03, "HISS": 0.0, "r²SCAN": 0.0}, "Marcus's_barrier_eV": {"HSE06": 0.01, "DD-r²SCAN": 0.0, "HISS": 0.01, "r²SCAN": 0.02}, "absorbed_light_that_frees_the_carrier_eV": {"HSE06": 2.94, "DD-r²SCAN": 3.69, "HISS": 3.29, "r²SCAN": 2.85}, "doubts_on_the_cross_section": "A value over 6.0e-14 cm² passes what s-wave scattering allows at 300 K, so it only shows that the capture is very fast.", "direct_multiphonon_cross_section_at_300_K_cm²": {"HSE06": 1.8e-12, "DD-r²SCAN": 9.1e-13, "HISS": 1.6e-12, "r²SCAN": 1.7e-12}, "its_range_among_the_hybrids_in_decades": 0.3, "in_HSE06": {"coupling_eV_per_u½Å": 0.13, "coupling_taken_at": "Se_N(0)", "Sommerfeld_factor_at_300_K": 14.0, "coefficient_at_300_K_cm³_per_s": 2.5e-05, "cross_section_cm²": {"150 K": 3.9e-12, "450 K": 1.1e-12}, "its_activation_energy_near_300_K_eV": -0.03}}, "hole_capture": {"reaction": "Se_N(0) + h⁺ → Se_N(+1)", "centre": "neutral", "energy_released_eV": {"HSE06": 4.55, "DD-r²SCAN": 5.11, "HISS": 5.19, "r²SCAN": 3.86}, "Marcus's_barrier_eV": {"HSE06": 1.6, "DD-r²SCAN": 1.79, "HISS": 1.89, "r²SCAN": 0.96}, "emitted_light_eV": {"HSE06": 2.83, "DD-r²SCAN": 3.26, "HISS": 3.33, "r²SCAN": 2.13}, "its_width_at_0_K_eV": {"HSE06": 0.79, "DD-r²SCAN": 0.82, "HISS": 0.82, "r²SCAN": 0.79}, "doubts_on_the_cross_section": "The coupling along the line is very weak, as it is where symmetry forbids it, so other vibrations, or a band just past the edge, may carry the capture.", "direct_multiphonon_cross_section_at_300_K_cm²": {"HSE06": "under 1e-24", "DD-r²SCAN": "under 1e-24", "HISS": "under 1e-24", "r²SCAN": 1.3e-24}, "in_HSE06": {"coupling_eV_per_u½Å": 0.001, "coupling_taken_at": "Se_N(0)", "Sommerfeld_factor_at_300_K": 1.0}}, "agreement_between_methods": {"the_level_lies": {"in the gap's upper half": "HSE06, DD-r²SCAN, HISS and r²SCAN"}, "the_lower_barrier_on_the_curves_is": {"the electron's": "HSE06, DD-r²SCAN, HISS and r²SCAN"}, "the_electron's_capture_is": {"not inverted": "HSE06, HISS and r²SCAN", "inverted": "DD-r²SCAN"}, "the_hole's_capture_is": {"inverted": "HSE06, DD-r²SCAN, HISS and r²SCAN"}, "range_of_λ_among_the_hybrids_as_percent_of_its_mean": 12}, "atoms_in_HSE06": {"orbital_that_takes_the_carrier": "By Löwdin's projections at x = 0.5 and one k-point, which can make like atoms differ, it has 27% on Si3 (mostly p), 8% on Si7 (mostly p), 8% on Si6 (mostly p), 8% on N2 (mostly s) and 8% on N1 (mostly s), and 7% on the half of the atoms that is furthest from the defect.", "bonds_and_near_distances_that_change_most_Å_from_+1_to_0": ["N3–Si3 1.684 → 1.756", "Se1–Si3 2.323 → 2.380", "Si4–N1 1.744 → 1.690", "Si5–N2 1.744 → 1.690", "Si6–N4 1.721 → 1.773", "N5–Si7 1.721 → 1.773"], "columns": "atom | place at x = 0, in Å from the defect's middle | move to x = 1, in Å | moments at x = 0 and 1, in μB | Bader charges likewise", "nearest_atoms": ["Se1 | 0.00 0.00 0.00 | 0.01 -0.03 0.00 | 0.00 0.01 | -1.40 -1.39", "Si1 | -0.62 1.30 -1.65 | 0.01 -0.02 0.01 | 0.00 0.00 | 3.08 3.07", "Si2 | -0.62 1.30 1.65 | 0.01 -0.02 -0.01 | 0.00 0.00 | 3.08 3.07", "Si3 | -0.43 -2.28 0.00 | 0.17 -0.11 0.00 | 0.00 0.26 | 3.12 2.67", "N1 | 0.40 -2.19 1.53 | -0.04 0.03 0.12 | 0.00 0.10 | -2.37 -2.43", "N2 | 0.40 -2.19 -1.53 | -0.04 0.03 -0.12 | 0.00 0.10 | -2.37 -2.43", "N3 | -2.12 -2.31 -0.01 | 0.10 -0.01 0.00 | 0.00 0.00 | -2.40 -2.39", "Si4 | -0.42 -1.54 2.92 | -0.03 0.02 0.07 | 0.00 0.03 | 3.19 3.19", "Si5 | -0.42 -1.54 -2.92 | -0.03 0.02 -0.07 | 0.00 0.03 | 3.19 3.19", "Si6 | 2.06 -2.71 -1.48 | -0.08 0.02 0.07 | 0.00 0.11 | 3.19 3.15", "Si7 | 2.06 -2.71 1.48 | -0.08 0.02 -0.06 | 0.00 0.10 | 3.19 3.15", "N4 | 2.82 -2.16 -2.92 | -0.02 0.00 0.03 | 0.00 0.00 | -2.39 -2.38", "N5 | 2.82 -2.16 2.92 | -0.02 -0.01 -0.03 | 0.00 0.00 | -2.39 -2.38", "Si8 | -2.35 -4.00 -0.01 | 0.02 0.01 0.00 | 0.00 0.01 | 3.18 3.18"]}, "curves_in_HSE06": {"columns": "x | Q in u½Å | the cell's energy in eV above its own minimum, of Se_N(+1) | of Se_N(0). Brackets mark a point that the curve leaves out, as one charge's electrons are changing their state there or before it, and a dash one that wasn't obtained.", "points": ["-1.33 | -2.74 | 2.596 | –", "-0.97 | -2.00 | 1.397 | –", "-0.63 | -1.31 | 0.598 | –", "-0.30 | -0.63 | 0.139 | (1.121)", "0.00 | 0.00 | 0.000 | (0.893)", "0.25 | 0.51 | 0.094 | 0.621", "0.50 | 1.03 | 0.378 | 0.312", "0.75 | 1.54 | 0.852 | 0.085", "1.00 | 2.06 | 1.514 | 0.000", "1.33 | 2.73 | 2.657 | 0.163", "1.62 | 3.34 | 3.944 | 0.613", "1.93 | 3.97 | 5.522 | 1.407", "2.25 | 4.63 | 7.384 | 2.602"]}, "host_crystal": {"primitive_cell_Å": ["0.0000 0.0000 -2.9061", "3.8027 -6.5865 0.0000", "-7.6055 0.0000 0.0000"], "supercell_matrix": [[0, 2, 1], [0, 1, -1], [-4, -1, 0]], "nearest_image_Å": 13.2, "means_over_directions_in_r²SCAN": {"optical_permittivity": 4.02, "static_permittivity": 7.75, "mean_longitudinal_optical_phonon_meV": 130}, "masses_of_one_band_and_valley_in_HSE06": {"electron": {"density_of_states": 0.71, "harmonic_mean": 0.47}, "hole": {"density_of_states": 1.0, "harmonic_mean": 0.96}}}, "notes_on_the_results": {"notes_with_values_in_HSE06_unless_they_name_another_method": ["This Se_N(0) lies 0.45 eV above the lowest that was found at that charge, which lies on site 1 of N's 2 kinds (3 Si at a mean 1.73 Å in the crystal). The level between the two charges' lowest states, which needs a change of site, is at 4.10 eV from the valence band's edge.", "Se_N(0) is never the lowest charge (a negative U), by at least 0.27 eV: +1 and -1 are equal at 3.83 eV from the valence band's edge, though their lowest states and its own aren't all on one kind of site."]}, "run_times": ["HSE06 relaxation and search for lower electronic states in our DFT code, 4 runs (168 atoms): 17 to 25 s each on one H200.", "HSE06 in our DFT code: both charges' relaxations, the points of both curves, and the searches for lower electronic states (168 atoms): 136 s on one H200.", "HSE06 relaxation of the perfect supercell, and band edges in the primitive cell, in our DFT code (168 atoms): 27 s on one H200.", "HSE06 electron–phonon couplings with the band edges in our DFT code (168 atoms): 95 s on one H200.", "DD-r²SCAN in our DFT code: both charges' relaxations, the points of both curves, and the searches for lower electronic states (168 atoms): 172 s on one H200.", "DD-r²SCAN relaxation of the perfect supercell, and band edges in the primitive cell, in our DFT code (168 atoms): 17 s on one H200.", "HISS in our DFT code: both charges' relaxations, the points of both curves, and the searches for lower electronic states (168 atoms): 157 s on one H200.", "HISS relaxation of the perfect supercell, and band edges in the primitive cell, in our DFT code (168 atoms): 37 s on one H200.", "r²SCAN in our DFT code: both charges' relaxations, the points of both curves, and the searches for lower electronic states (168 atoms): 672 s on 32 vCPUs (Intel Xeon).", "r²SCAN relaxation of the perfect supercell, and band edges in the primitive cell, in our DFT code (168 atoms): 12 s on 32 vCPUs (AMD EPYC)."]}